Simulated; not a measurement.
{"step": "CCCCC* → CCCC* + C*", "face": "CoSi₂(111)", "about": "Part of a survey of atoms and small clusters of C, B, Si and P, some with N or O, which a precursor or co-reactant might leave in the thermal atomic layer deposition of CoSi2 on itself. The slab was cut from the crystal at rev-vdW-DF2's lattice (a = 5.349 Å), and is 10.7 Å thick, with its lowest 50% of atoms held and Si outermost. In rev-vdW-DF2 it had the lowest surface energy of 18 endings of 9 low-index faces that aren't polar, each in its smallest cell, at chemical potentials midway between those of the film's equilibria with its two neighbouring solids. In rev-vdW-DF2's tests of this slab with Cl, CO and an adatom, a finer k-mesh than the energies' moved an energy of adsorption by up to 0.02 eV (1.6%), a wider cell (where the site was the same) by 0.01 eV (1.2%), and more held layers by 0.09 eV (7.5%), where the percentages are of those energies' mean size.", "method": "Plane-wave PAW DFT in our DFT code. rev-vdW-DF2 made the structures and vibrations, from starts that learned potentials proposed, and r²SCAN+rVV10, optB88-vdW and RPBE are single points on those structures. optB88-vdW is close kin to rev-vdW-DF2, so their agreement shows little, and RPBE has no dispersion, so it binds large fragments too weakly. A star marks what is adsorbed. Each fragment is alone in its cell on a clean face, where a film that grows is crowded and rough. Energies are electronic, with no zero-point energy unless they say so. The slab is Co36Si72, with its lowest 54 atoms held, in a cell of 1.12 nm² by 25 Å, with a dipole correction. Its k-mesh is 2×2 shifted for structures and 3×3 shifted for energies, which are extrapolated from a Gaussian smearing of 0.2 eV. Each energy had a search for lower electronic states. rev-vdW-DF2's also tested for a magnet, and the other methods have spin only where it found one. Wavenumbers are with the slab held still, so by the reduced mass the stretch of a bond to one of its atoms is too low, by up to about half where that atom is much the lighter. Reactants and products are each at their lowest found, and apart, from runs that aren't among those timed here. Atoms count as bonded within 1.22 times the sum of their covalent radii plus 0.1 Å, and hollows of different stacking aren't told apart.", "search": "The learned potential PET-MAD began 18 scans and 40 guesses with the bonds half made, and refined the lowest, which it also tried at 24 other places. Another learned potential climbed from 32 copies of the lowest tops. A second search began from a low pose of CCCCC* that DFT had relaxed, and DFT also tried pulling that apart. DFT tried 1 of the lowest paths, and a lower one may exist. Moves between sites and conformers are taken to be faster than the step. One calculator jumped between all these structures, which is the likely cause of any warning on its trajectory's energy.", "known_errors": ["Against 15 barriers of small molecules on Ru, Rh, Ir and NiAl, derived from measurements (three are those of functionals that match molecular beams, one of them RPBE), the mean absolute error was 0.41 eV (46% of the mean size) in rev-vdW-DF2, 0.50 (55%) in r²SCAN+rVV10, 0.35 (39%) in optB88-vdW and 0.16 (18%) in RPBE. On average rev-vdW-DF2 put the 7 from the gas 0.56 eV (77%) too low, the 5 splittings on the surface 0.29 eV (31%) too low and the 3 recombinations 0.28 eV (22%) too high. In rev-vdW-DF2, 29 differences between them of over 0.2 eV (0.87 on average) were 58% off, and 86% had the right sign. So rev-vdW-DF2 missed our pass mark (0.2 eV and 25%, with differences under 50% off and 85% right in sign). RPBE met it. Trends between faces are barely tested. No measured case had a halogen, a precursor or a large ligand, or was on Mo or a silicide.", "No measured case had B, Si, P, a bare cluster or a C–C scission, and the error in an energy of formation grows with each atom.", "A random 162 steps were searched again on PET-MAD alone, about three times as hard and from another seed. In rev-vdW-DF2 its top was over 0.1 eV lower (about 14% of a typical barrier) in 24, and that much higher in 11. Only 10 of the lower ones were converged saddles that lead to the products, and those were at most 0.5 eV lower.", "As a test of the program alone, VASP made r²SCAN+rVV10 single points on the same structures for 1099 steps of smaller fragments without spin. Its barriers differed from our DFT code's by a mean 0.004 eV (0.6% of their mean size), and by at most 0.03."], "outcome": "The top is a saddle that was converged on DFT's forces, with a negative curvature along its mode. DFT relaxations from its two sides gave the structures before and after it. Those could stop at 0.05 eV/Å, so either may be a shelf and no true minimum.", "top_above_the_reactants_eV": {"rev-vdW-DF2": 1.45, "r²SCAN+rVV10": 1.38, "optB88-vdW": 1.54, "RPBE": 1.66, "range": "0.28 eV, 19% of their mean size (0.16 eV without RPBE)"}, "reaction_energy_eV": {"rev-vdW-DF2": 1.01, "r²SCAN+rVV10": 0.8, "optB88-vdW": 1.1, "RPBE": 1.22, "range": "0.42 eV, 41% of their mean size (0.30 eV without RPBE)", "signs": "agree"}, "rates": {"about": "By transition-state theory, at kT/h over the highest in free energy of the top and the two sides, with no tunnelling, diffusion or count of equivalent paths. Where two fragments meet, a constant is per site, and is to be multiplied by both coverages. The adsorbate's atoms vibrate harmonically on a rigid slab, with imaginary modes and those under 50 cm⁻¹ raised to that, which understates the entropy of what is loosely bound.", "°C": [200, 300, 400], "forward": {"rev-vdW-DF2_zero_point_change_to_the_top_eV": -0.05, "rev-vdW-DF2_prefactor_over_the_top_at_300_°C_per_s": "9.6e+12", "log10_rate_constant_per_s": {"rev-vdW-DF2": [-2.0, 0.7, 2.6], "r²SCAN+rVV10": [-1.2, 1.4, 3.1], "optB88-vdW": [-2.9, -0.1, 1.9], "RPBE": [-4.2, -1.1, 1.0], "range": [3.0, 2.5, 2.1], "range_without_RPBE": [1.7, 1.5, 1.2]}}, "backward": {"rev-vdW-DF2_zero_point_change_to_the_top_eV": -0.04, "rev-vdW-DF2_prefactor_over_the_top_at_300_°C_per_s": "1.1e+13", "log10_rate_constant_per_s": {"rev-vdW-DF2": [8.7, 9.6, 10.1], "r²SCAN+rVV10": [7.3, 8.4, 9.1], "optB88-vdW": [8.7, 9.5, 10.1], "RPBE": [8.8, 9.6, 10.1], "range": [1.5, 1.2, 1.0], "range_without_RPBE": [1.4, 1.2, 1.0]}}}, "in_rev-vdW-DF2": {"apart": {"CCCCC*": "C to 1 Co and 1 Si (×2); C to 1 Si; C to 1 Co and 2 Si (×2)", "C*": "C to 2 Co and 2 Si", "CCCC*": "C to 1 Co and 2 Si; C to 1 Co and 1 Si (×2); C to 2 Co and 2 Si"}, "along_the_path": {"before": {"eV_against_the_top_on_the_structures_mesh": -1.0, "parting_C1–C2_Å": 1.5, "bonded": "C to 2 Co and 2 Si; C to 1 Co and 1 Si (×3); C to 1 Si"}, "top": {"eV_against_the_top_on_the_structures_mesh": 0.0, "parting_C1–C2_Å": 2.32, "bonded": "C to 2 Co and 2 Si; C to 1 Co and 1 Si (×3); C to 1 Si"}, "after": {"eV_against_the_top_on_the_structures_mesh": -0.16, "parting_C1–C2_Å": 2.84, "bonded": "C to 2 Co and 2 Si; C to 1 Co and 1 Si (×3); C to 1 Si"}}, "at_the_top": {"bonds_to_the_slab_Å": {"C1–Si(s)": [1.83, 1.98], "C1–Co(s)": [1.85, 1.99], "C2–Si(s)": [1.84], "C2–Co(s)": [2.04], "C3–Si(s)": [1.93], "C3–Co(s)": [2.13], "C4–Si(s)": [1.89], "C5–Si(s)": [1.87], "C5–Co(s)": [1.95]}, "own_bonds_Å": {"C2–C3": 1.38, "C3–C4": 1.48, "C4–C5": 1.38}, "bader_charge_e": -4.62, "bader_charges_e": {"C1": -1.54, "C2": -0.86, "C3": -0.64, "C4": -0.64, "C5": -0.95}, "work_function_eV": {"clean": 5.15, "with_it": 5.15}, "d_band_centre_of_the_bonded_atoms_when_clean_eV": -1.26, "largest_move_of_a_slab_atom_Å": 1.06, "wavenumbers_cm-1": "290i 325 343 382 435 466 469 502 538 618 707 766 920 1285 1318", "structure_Å": "C1 0.00 0.00 0.00; C2 1.64 1.15 1.17; C3 0.98 2.36 1.27; C4 -0.46 2.59 1.53; C5 -1.07 3.73 1.06; Si(s) 1.22 -0.61 -1.43; Co(s) 0.98 1.58 -0.71; Co(s) -0.68 -1.64 -0.55; Si(s) -1.28 1.15 0.63; Si(s) 3.02 0.41 0.20; Si(s) 1.28 3.83 0.06; Co(s) -0.67 4.84 -0.49; Si(s) -2.73 3.72 0.19"}}, "notes_on_the_results": {"doubts": ["CCCCC* moves an atom of the slab by 1.28 Å, so it doesn't simply lie on the face as that was cut.", "C* moves an atom of the slab by 1.04 Å, so it doesn't simply lie on the face as that was cut.", "CCCC* moves an atom of the slab by 1.12 Å, so it doesn't simply lie on the face as that was cut.", "The top moves an atom of the slab by 1.06 Å, so it doesn't simply lie on the face as that was cut."]}, "run_times": ["a search for a fragment's poses with the learned potential PET-MAD (113 atoms): 705 s on 16 vCPUs (AMD EPYC).", "a search for a step's saddles with the learned potential PET-MAD, 2 runs (113 atoms): 541 to 1,179 s each on 16 vCPUs (AMD EPYC, Intel Xeon).", "rev-vdW-DF2 search for a saddle and its ends in our DFT code, with the learned potential PET-MAD choosing the steps, 3 runs (113 atoms): 419 to 1,476 s each on 16 vCPUs (AMD EPYC, Intel Xeon).", "rev-vdW-DF2 relaxation of a slab in our DFT code (108 atoms): 32 s on 16 vCPUs (AMD EPYC).", "rev-vdW-DF2 single point on a slab in our DFT code, with a search for lower electronic states, 3 runs (108 to 113 atoms): 21 to 518 s each on 16 vCPUs (AMD EPYC, Intel Xeon).", "r²SCAN+rVV10 single point on a slab in our DFT code, with a search for lower electronic states, 2 runs (108 to 113 atoms): 135 to 466 s each on 16 vCPUs (AMD EPYC, Intel Xeon).", "optB88-vdW single point on a slab in our DFT code, with a search for lower electronic states, 2 runs (108 to 113 atoms): 38 to 75 s each on 16 vCPUs (AMD EPYC, Intel Xeon).", "RPBE single point on a slab in our DFT code, with a search for lower electronic states, 2 runs (108 to 113 atoms): 31 to 262 s each on 16 vCPUs (AMD EPYC, Intel Xeon).", "searches for saddles and their ends with a learned potential, and not DFT (113 atoms): 19 s on one shared H100.", "rev-vdW-DF2 force constants of an adsorbate by finite differences in our DFT code (113 atoms): 516 s on 16 vCPUs (AMD EPYC)."]}